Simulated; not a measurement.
{"formula": "MgPtAl3", "space_group": "Pnma", "property": "relaxed structure and formation energy", "method": {"name": "r²SCAN", "program": "dft", "known_error": "On alloys and other crystals with few anions or none in our tests, it missed measured formation enthalpies by 0.05 eV per atom and volumes by 1.5% on average. Its competing phases and elements may have used any of our builds. Put on one zero, their energies agreed within 0.13 meV per atom in nine of ten, but about one magnetic run in fifty ended in another state."}, "notes": ["A learned potential took the relaxation's first steps, and DFT finished it. No distortion of lower symmetry was looked for, except any that an order of spins or orbitals brings, so the crystal may be unstable against one.", "The values with spin–orbit coupling rest on a further run, with no atom moved. All the others leave it out.", "The hull is built from a list of measured and predicted phases of these elements, in the same method. Most of those were relaxed by a learned potential and then loosely by DFT, which in a few left the potential's cell as it was.", "In our tests the cohesive energies of 22 transition metals missed by 0.4 eV per atom on average, and a compound carries its elements' errors in proportion.", "The states at the Fermi level are averaged over about 0.1 eV.", "A label such as Al1 counts that element's sites, in the structure's order.", "The formation energy is relative to hcp Mg, fcc Pt and fcc Al.", "Our list of phases has no other structure of this formula, so none was compared."], "values": {"formation_energy_eV_per_atom": -0.553, "energy_above_hull_meV_per_atom": 73, "cohesive_energy_eV_per_atom": 4.19, "band_gap_eV": 0.0, "states_at_fermi_level_per_eV_per_atom": 0.25, "unenhanced_sommerfeld_coefficient_mJ_per_K2_per_mol_of_atoms": 0.59, "density_g_per_cm3": 5.63, "volume_Å3_per_atom": 17.73, "magnetic_order": "none", "formation_energy_with_spin_orbit_eV_per_atom": -0.549, "band_gap_with_spin_orbit_eV": 0.0, "states_at_fermi_level_with_spin_orbit_per_eV_per_atom": 0.25, "dimensions_of_bonding": 3, "is_polar": false, "nearest_neighbours_Å": {"Pt–Al": 2.48, "Mg–Pt": 2.8}, "neighbours": {"Mg": "2 Pt at 2.80 Å, 10 Al at 3.00 to 3.52 Å and 2 Mg at 3.33 Å", "Pt": "7 Al at 2.48 to 2.60 Å and 2 Mg at 2.80 Å", "Al1": "3 Pt (1 at 2.52 and 2 at 2.59 Å), 6 Al at 2.69 to 2.95 Å and 3 Mg (1 at 3.25 and 2 at 3.33 Å) [distorted cuboctahedron]", "Al2": "2 Pt at 2.60 Å, 6 Al (1 at 2.69, 3 at 2.83 and 2 at 2.98 Å) and 4 Mg (1 at 3.20, 2 at 3.22 and 1 at 3.52 Å)", "Al3": "2 Pt at 2.48 Å (158° apart), 6 Al (2 at 2.83, 2 at 2.95 and 2 at 2.98 Å) and 3 Mg (2 at 3.00 and 1 at 3.15 Å)"}, "shortest_distances_of_other_pairs_Å": {"Pt–Pt": 3.95}, "lowest_mixture_of_other_formulas": [{"formula": "Mg4Pt9Al24", "space_group": "P-1", "share_of_atoms": 0.529, "formation_energy_eV_per_atom": -0.744, "structure_is_by_analogy": true}, {"formula": "Mg2PtAl3", "space_group": "P6_3/mmc", "share_of_atoms": 0.429, "formation_energy_eV_per_atom": -0.542, "structure_is_from": "Alexandria"}, {"formula": "Al", "share_of_atoms": 0.043}], "energy_above_that_mixture_meV_per_atom": 73}, "structure": {"cell": {"a": 8.243, "b": 3.948, "c": 10.895}, "sites": [["Mg", "4c", 0.1606, 0.25, 0.0181], ["Pt", "4c", 0.15, 0.25, 0.6311], ["Al", "4c", 0.0446, 0.25, 0.4137], ["Al", "4c", 0.3229, 0.25, 0.2844], ["Al", "4c", 0.4303, 0.25, 0.7132]], "relaxed_in": "r²SCAN", "before_relaxation": {"source": "a calculated one from the Alexandria database", "space_group": "Pnma", "cell": {"a": 8.283, "b": 3.934, "c": 11.051}, "sites": [["Mg", "4c", 0.162, 0.25, 0.0166], ["Pt", "4c", 0.148, 0.25, 0.6311], ["Al", "4c", 0.0484, 0.25, 0.4136], ["Al", "4c", 0.3256, 0.25, 0.2866], ["Al", "4c", 0.43, 0.25, 0.7112]]}}, "notes_on_the_results": {"notes": ["No moments survive from a start with parallel spins."]}, "run_times": {"relaxation_and_ground_state": ["The learned potential PET-MAD, first guess at the structure, which DFT may not use (20 atoms): 15 s on 4 vCPUs (AMD EPYC).", "r²SCAN single point, 2 runs (20 atoms): 18 s (108 k-points, light settings) and 28 s (24 k-points, spin-polarised) on 4 vCPUs (Intel Xeon).", "r²SCAN single point, 2 runs (20 atoms): 6 s (108 k-points, spin-polarised, light settings) and 20 s (264 k-points) on 16 vCPUs.", "r²SCAN relaxation, 2 runs (20 atoms): 29 s (120 k-points, 8 steps) and 36 s (264 k-points, 4 steps) on 16 vCPUs (Intel Xeon).", "r²SCAN single point with band energies (20 atoms, 120 k-points, bands at 120 k-points): 15 s on 16 vCPUs (Intel Xeon).", "r²SCAN single point with density of states (20 atoms, 72 k-points, 576-point k-mesh for the density of states): 16 s on 16 vCPUs (Intel Xeon).", "r²SCAN+SOC single point with density of states (20 atoms, 72 k-points, 576-point k-mesh for the density of states): 90 s on 16 vCPUs (Intel Xeon).", "Together these used 61 vCPU-minutes."]}}